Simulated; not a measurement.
{"formula": "Mg6MnS8", "space_group": "Fm-3m", "property": "phonon spectrum", "method": {"name": "harmonic phonons by finite displacements in r²SCAN", "program": "The DFT code for the forces and phonopy 4.13 for the interpolation, with our own scripts for the force constants and sums", "known_error": "In our tests of r²SCAN on magnetic insulators, mostly with a U, the highest optical frequency at Γ, without any longitudinal shift, was typically 1% from the measured one and at worst 35% (17 crystals), and the entropy, which lacks the spins' part, up to 22% too low (4)."}, "notes": ["The force constants are from frozen waves at 4 distinct wavevectors, on a superlattice that is at least 14 Å across.", "Its magnetic state has less symmetry than its space group, as has any distortion that comes with it, which can split modes, and where it makes two kinds of one named point, the softer is listed.", "The LO–TO splitting is from Born charges and ε∞ found by perturbation theory with PBEsol+U, on the crystal as relaxed in PBEsol+U, with a U of 3.9 eV on Mn, so the longitudinal modes and the highest frequency are less sure than the rest.", "The sums over the modes are given whether or not the crystal survives to each temperature, and leave out anharmonicity, thermal expansion and the spins' part.", "An instability between the calculated wavevectors could be missed, as could a weak one to a uniform strain.", "The Debye temperature is that of a Debye spectrum with the same mean frequency, and can lie far from the usual one, which rests on the sound waves.", "The dispersion's lines are in the reciprocal axes of the conventional cell, and run from Γ up to the wave that doubles the primitive cell. A point with * is interpolated, which is least sure for the lowest branches, and can make a real mode imaginary. At ζ = 0 the longitudinal modes have their shift for that direction. The moments make some equivalent directions unlike. Each line is only one of those, and its indices don't say which.", "The remaining notes are on the crystal's structure and ground state.", "r²SCAN can choose the wrong magnetic order, or give one to a crystal that really has none."], "caution": "The crystal's structure or ground state is in some doubt; see the notes after the results.", "structure": {"cell": {"a": 10.321}, "sites": [["Mg", "24d", 0, 0.25, 0.25], ["Mn", "4a", 0, 0, 0], ["S", "8c", 0.25, 0.25, 0.25], ["S", "24e", 0.2322, 0, 0]], "relaxed_in": "r²SCAN", "starting_structure": "a calculated one, made by putting other elements into a structure from the Materials Project or the Crystallography Open Database and relaxing it with the learned potential PET-OMat"}, "values": {"has_imaginary_modes": false, "highest_frequency_cm-1": 386, "optical_frequencies_at_gamma_cm-1": [127, 127, 127, 141, 141, 141, 189, 189, 189, 198, 198, 198, 203, 203, 203, 206, 206, 206, 212, 212, 222, 223, 245, 245, 246, 268, 268, 268, 282, 289, 289, 289, 315, 315, 315, 319, 319, 319, 343, 343, 343, 373], "frequencies_at_zone_boundary_cm-1": {"L": [90, 90, 133, 133, 138, 142, 148, 148, 174, 183, 183, 188, 190, 190, 203, 203, 213, 216, 216, 230, 234, 234, 245, 248, 248, 248, 250, 250, 269, 269, 273, 276, 276, 280, 283, 295, 298, 298, 304, 320, 320, 323, 323, 372, 386], "X": [101, 101, 106, 106, 142, 158, 158, 163, 163, 166, 181, 181, 190, 202, 208, 208, 212, 222, 226, 228, 228, 239, 243, 244, 255, 261, 261, 267, 272, 276, 278, 278, 286, 288, 288, 294, 297, 297, 319, 319, 324, 325, 326, 333, 334]}, "dispersion_cm-1": {"(ζ, 0, 0)": {"ζ = 0": [0, 0, 0, 127, 127, 127, 141, 141, 146, 189, 189, 190, 198, 198, 198, 203, 203, 203, 206, 206, 206, 212, 212, 222, 223, 245, 246, 249, 268, 268, 282, 289, 289, 289, 315, 315, 315, 317, 319, 319, 343, 343, 343, 358, 373], "ζ = 1/2*": [63, 63, 103, 124, 124, 149, 149, 169, 172, 175, 175, 178, 187, 187, 203, 204, 204, 208, 212, 218, 225, 232, 232, 239, 246, 246, 246, 257, 272, 272, 276, 282, 289, 289, 298, 300, 301, 301, 317, 317, 336, 342, 342, 354, 359], "ζ = 1": [101, 101, 106, 106, 142, 158, 158, 163, 163, 166, 181, 181, 190, 202, 208, 208, 212, 222, 226, 228, 228, 239, 243, 244, 255, 261, 261, 267, 272, 276, 278, 278, 286, 288, 288, 294, 297, 297, 319, 319, 324, 325, 326, 333, 334]}, "(ζ, ζ, 0)": {"ζ = 0": [0, 0, 0, 127, 127, 127, 141, 141, 146, 189, 189, 190, 198, 198, 198, 203, 203, 203, 206, 206, 206, 212, 212, 222, 223, 245, 246, 249, 268, 268, 282, 289, 289, 289, 315, 315, 315, 317, 319, 319, 343, 343, 343, 358, 373], "ζ = 1/2*": [86, 91, 125, 126, 140, 143, 157, 159, 161, 171, 181, 183, 186, 189, 205, 209, 209, 221, 227, 231, 232, 234, 237, 238, 247, 251, 252, 257, 261, 272, 275, 278, 279, 281, 289, 293, 303, 309, 309, 313, 313, 318, 351, 361, 366], "ζ = 1": [101, 101, 106, 106, 142, 158, 158, 163, 163, 166, 181, 181, 190, 202, 208, 208, 212, 222, 226, 228, 228, 239, 243, 244, 255, 261, 261, 267, 272, 276, 278, 278, 286, 288, 288, 294, 297, 297, 319, 319, 324, 325, 326, 333, 334]}, "(ζ, ζ, ζ)": {"ζ = 0": [0, 0, 0, 127, 127, 127, 141, 141, 146, 189, 189, 190, 198, 198, 198, 203, 203, 203, 206, 206, 206, 212, 212, 222, 223, 245, 246, 249, 268, 268, 282, 289, 289, 289, 315, 315, 315, 317, 319, 319, 343, 343, 343, 358, 373], "ζ = 1/4*": [56, 56, 94, 133, 140, 140, 146, 146, 163, 178, 178, 183, 190, 190, 202, 204, 204, 216, 216, 218, 226, 227, 229, 230, 230, 246, 246, 251, 265, 266, 277, 283, 289, 289, 291, 307, 308, 308, 317, 317, 334, 334, 340, 364, 377], "ζ = 1/2": [90, 90, 133, 133, 138, 142, 148, 148, 174, 183, 183, 188, 190, 190, 203, 203, 213, 216, 216, 230, 234, 234, 245, 248, 248, 248, 250, 250, 269, 269, 273, 276, 276, 280, 283, 295, 298, 298, 304, 320, 320, 323, 323, 372, 386]}}, "density_of_states": {"bin_width_cm-1": 20, "percent_of_modes": [0, 0, 0, 1, 2, 3, 5, 5, 7, 8, 8, 11, 10, 9, 11, 9, 4, 3, 2, 0]}, "mean_frequency_cm-1": 234, "mean_frequency_by_element_cm-1": {"Mg": 228, "Mn": 226, "S": 239}, "debye_temperature_of_the_mean_frequency_K": 448, "widest_gap_cm-1": 0, "zero_point_energy_meV_per_atom": 43.4, "vibrational_free_energy_meV_per_atom": {"50 K": 43, "100 K": 42, "200 K": 30, "298 K": 9, "600 K": -96, "1000 K": -295}, "vibrational_entropy_J_per_K_mol_atoms": {"50 K": 0.9, "100 K": 5.4, "200 K": 16.3, "298 K": 24.7, "600 K": 41.1, "1000 K": 53.7}, "isochoric_heat_capacity_J_per_K_mol_atoms": {"50 K": 2.8, "100 K": 11.0, "200 K": 19.6, "298 K": 22.3, "600 K": 24.2, "1000 K": 24.7}, "isochoric_specific_heat_at_298_K_J_per_g_K": 0.732, "mean_on_site_force_constant_N_per_m": {"Mg": 81, "Mn": 193, "S": 116}, "rms_displacement_along_one_axis_at_298_K_Å": {"Mg": 0.095, "Mn": 0.077, "S": 0.082}, "rms_displacement_along_one_axis_at_0_K_Å": {"Mg": 0.058, "Mn": 0.042, "S": 0.05}}, "ground_state": {"method": "r²SCAN", "program": "dft", "energy_above_hull_meV_per_atom": 14, "magnetic_order": "antiferromagnetic"}, "notes_on_the_results": {"notes": ["The optical frequencies at Γ are without the shift of the longitudinal modes, which takes none above the highest.", "The zone's boundary is listed only where a wave doubles the cell. The softest mode there has 58% of its kinetic energy on S, 25% on Mn and 17% on Mg, and moves the atoms mostly across the wavevector. Mn moves furthest.", "The spectrum has no gap wider than 6 cm⁻¹.", "The forces are those of its calculated antiferromagnetic order at 0 K.", "The remaining notes are on the crystal's structure and ground state.", "Without a U, the gap in r²SCAN of a compound with moments on an open d shell can be several times too narrow."]}, "run_times": {"this_property": ["r²SCAN single point, 42 runs (spin-polarised): from 22 s to 2.9 min (both of those: 30 atoms, 108 k-points) on 16 vCPUs (AMD EPYC), summing to 59 min.", "PBEsol+U single point (30 atoms, 36 k-points, spin-polarised): 24 s on 4 vCPUs (AMD EPYC).", "PBEsol+U single point, 2 runs (30 atoms, spin-polarised): 10 s (72 k-points) and 17 s (128 k-points) on 16 vCPUs (AMD EPYC).", "PBEsol+U relaxation (30 atoms, 36 k-points, spin-polarised, 5 steps): 13 s on 16 vCPUs (AMD EPYC).", "PBEsol+U single point with band energies, 2 runs (30 atoms, 72 k-points, spin-polarised): 15 s (bands at 8 k-points) and 26 s (bands at 48 k-points) on 16 vCPUs (AMD EPYC).", "PBEsol+U DFPT permittivity and Born charges with their ground state (30 atoms, 72 k-points, further k-points of its own for the field's response, spin-polarised): 75 s on 16 vCPUs (AMD EPYC).", "phonopy, phonon spectrum and thermal properties from given force constants (15 atoms): 4 s on 4 vCPUs (AMD EPYC).", "phonopy, phonon density of states from given force constants (15 atoms): 3 s on 4 vCPUs (AMD EPYC).", "phonopy, phonon dispersion from given force constants (15 atoms): 2 s on 4 vCPUs (AMD EPYC).", "Together these used 16 vCPU-hours."]}}